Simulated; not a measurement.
{"formula": "Ho2(CO3)3", "space_group": "I2_13", "property": "electric field gradients and quadrupole couplings", "method": {"name": "r²SCAN", "program": "our DFT code", "known_error": "In our tests on 74 crystals, 83 quadrupole couplings of various elements lay typically 10% from the measured ones, and within 25% four times in five, though small ones can be far off."}, "notes": ["The gradients are for atoms at rest. Vzz is the tensor's principal value of largest size. A coupling is the size of eQVzz/h, for the isotope's tabulated quadrupole moment Q (Stone, IAEA, INDC(NDS)-0833, 2021). A site's number counts its element's sites in the structure's order.", "Any hyperfine field from the 4f moments of Ho is left out.", "The remaining notes are on the crystal's structure and ground state.", "Ho is calculated as trivalent, with its 4f electrons held in the core, so their moment and levels are left out. Its PAW file is pslibrary's, regenerated with an added f projector that was set by agreement with VASP.", "The gap in r²SCAN is usually too narrow, but the 4f levels that are left out, above all Pr's and Tb's, can really lie inside a wide gap, and make the real one narrower still."], "values": {"sites": {"Ho": {"Vzz_1e21_V_per_m2": null}, "C": {"Vzz_1e21_V_per_m2": 2.95, "asymmetry": 0.16}, "O1": {"Vzz_1e21_V_per_m2": 10.3, "asymmetry": 0.6, "Vzz_axis": "along ⟨100⟩ (towards a neighbouring C)", "isotope": "17O", "quadrupole_coupling_size_MHz": 6.4, "highest_NQR_line_MHz": 1.81}, "O2": {"Vzz_1e21_V_per_m2": 10.9, "asymmetry": 0.61, "Vzz_axis": "towards a neighbouring C", "isotope": "17O", "quadrupole_coupling_size_MHz": 6.78, "highest_NQR_line_MHz": 1.91}}}, "structure": {"cell": {"a": 9.062}, "sites": [["Ho", "8a", 0.0286, 0.0286, 0.0286], ["C", "12b", 0.3381, 0, 0.25], ["O", "12b", 0.4796, 0, 0.25], ["O", "24c", -0.002, 0.1271, 0.2698]], "relaxed_in": "r²SCAN", "starting_structure": "a guess, made by putting other elements into another crystal's structure, and relaxing or resizing it with learned potentials"}, "ground_state": {"method": "r²SCAN", "program": "our DFT code", "energy_above_hull_meV_per_atom": 0, "magnetic_order_without_4f_moments": "none"}, "notes_on_the_results": {"notes": ["In 10²¹ V/m², Vzz comes out as +10.2 (asymmetry 0.00) at Ho. That isn't given as a value, since the 4f electrons are frozen as a round shell, which leaves out their own gradient.", "By Löwdin's projections, O1's p orbital along the axis of Vzz holds 1.45 electrons, and the two across it 1.70 each on average; O2's p orbital along the axis of Vzz holds 1.43 electrons, and the two across it 1.71 each on average. These counts move charge from anions to cations, so they compare only between sites with like neighbours, and to about 0.03 electron. In our tests such counts followed large changes of a gradient, but not always those of about 10%."]}, "run_times": {"this_property": ["Our DFT code, r²SCAN single point with electric field gradients (28 atoms, 5×5×5 k-mesh): 17 s on 4 vCPUs (Intel Xeon).", "Our DFT code, r²SCAN single point (28 atoms, 5×5×5 k-mesh): 28 s on 4 vCPUs (Intel Xeon).", "Together these used 3.0 vCPU-minutes."]}}